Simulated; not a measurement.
{"material": "amorphous SiO₂/largely crystalline HfO₂ with an oxide layer of 50% La and 50% Th", "family": "dipole layers between amorphous silica and largely crystalline hafnia", "design": {"dopant": "Th", "codopant": "La", "share": 50}, "added_cations_1e14_per_cm2": {"La": 3.63, "Th": 3.63}, "method": "Learned potentials made this structure. NEP89 quenched the two films, and PET-MAD relaxed them, and then, with every mass set to 25 u, melted the middle of the stack at 5000 K, held it at 3200 K for 4.5 ps, cooled it to 1400 K in 9 ps and then to 100 K, and relaxed it. r²SCAN at 500 eV (PAW, Γ point, dipole correction) then relaxed it for up to 12 steps, towards 0.12 eV/Å. Atoms tagged 0 stayed where the potentials put them, and those tagged 2 moved as one body. The undoped stacks' and crystalline oxides' values were calculated beforehand in the DFT code, with the same PAW files. A threshold shift is the vacuum step of a blank, which is the same stack with a layer of HfO₂, less this stack's.", "check_against_measurements": "This method missed its check: for six elements, differences between mean shifts were 0.32 V off, where 0.25 was allowed and predicting no change gives 0.44. That supports a large change's direction, and not its size. The other quantities are unchecked. No measured shift was compared for Th.", "limits": "There is no silicon channel, gate metal or fixed charge, and the layer was put at the interface by hand. The potentials have no explicit long-range electrostatics. PET-MAD's energies favour large dipoles more than r²SCAN's do, so it probably exaggerates differences between layers. The slab's free faces can set its gap. The melt's height is fixed by an assumed volume for each oxide, which the added thickness mostly repeats.", "note": "This is one small glass. Its step scatters from glass to glass by 0.6 to 1.2 V, depending on the layer, so only the mean of many is a prediction. A state's shares are as the DFT code divides it among the atoms, and another division would give other shares.", "zero_of_the_shifts": "The blank only adds HfO₂ to HfO₂, which should shift nothing, yet its vacuum step lies 0.26 ± 0.05 V from that of the stack with no layer, for an unknown cause. So the zero of these shifts is unsure by about that much, and those from the blank were mostly more negative than the measured ones.", "threshold_shift_of_all_cells_V": {"mean": -0.472, "standard_error": 0.069, "cells": 128, "mean_from_the_stack_with_no_layer": -0.207}, "r2SCAN": {"vacuum_step_hafnia_less_silica_eV": -0.595, "slab_gap_eV": 4.126, "highest_filled_state_shares": {"Si": 0.0, "O": 0.91, "Hf": 0.03, "La": 0.01, "Th": 0.04}, "lowest_empty_state_shares": {"Si": 0.14, "O": 0.56, "Hf": 0.01, "La": 0.05, "Th": 0.23}, "threshold_shift_V": -1.006, "largest_force_left_eV_per_angstrom": 0.131, "dopants": {"La": {"effective_coordination_number": 5.3, "oxygen_bond_angstrom": 2.431, "share_of_its_oxygens_on_Si": 0.39, "share_of_its_oxygens_on_Hf": 0.61}, "Th": {"effective_coordination_number": 5.2, "oxygen_bond_angstrom": 2.315, "share_of_its_oxygens_on_Si": 0.55, "share_of_its_oxygens_on_Hf": 0.5}}, "Si_O_Si_bridges": 40, "oxygens_on_one_Si": 16, "O_O_bonds": 0}, "structure_from_the_learned_potentials": {"cell_angstrom": [10.5, 10.5, 29.0], "elements": "Si Si Si Si O Si O O O O O O O O Si O Si O O O O Si Si O Si O Si Si O Si O Si O O Si O O Si Si O Si O O O Si O Si O O O O O O O O Si O O O Si O O O O O O Si O O O Si O O O O Hf Hf Hf O O Hf O Hf O Hf O O Hf O O Hf Hf O O Hf Hf O O Hf Hf O O O O Hf O O Hf O Hf O O Hf O O O O O O O Hf O O O O Hf Hf O O O O O Hf Hf O O O O O O O O Hf Hf La O O O O La O La Th O La O Th O O O Th O O O Th O", "tags": "1011010101001010100110011001000000101001000111001101111100101101010111101222222221111221111221211111112211122121212122121112112122111222121222221111111111111111111111", "positions_angstrom": [[5.864, 5.609, 14.847], [0.029, 0.477, 6.019], [4.556, 0.689, 13.666], [2.078, 2.019, 9.877], [0.359, 4.674, 5.38], [1.096, 4.563, 11.337], [9.82, 3.483, 7.402], [8.04, 2.308, 12.068], [0.684, 6.24, 7.59], [5.283, 1.945, 14.525], [0.181, 1.954, 5.368], [3.672, 9.9, 7.671], [9.781, 7.474, 9.934], [10.15, 7.222, 5.391], [4.884, 2.433, 9.154], [7.643, 7.976, 5.469], [10.291, 6.228, 8.986], [6.54, 6.491, 7.267], [8.519, 3.264, 5.099], [3.554, 1.574, 12.78], [9.724, 8.966, 12.175], [5.299, 6.483, 8.279], [2.772, 0.63, 7.07], [1.613, 8.593, 11.386], [7.526, 3.224, 10.856], [7.267, 3.893, 7.321], [9.726, 9.904, 8.54], [0.755, 8.546, 12.75], [4.418, 3.445, 7.77], [9.18, 8.419, 5.896], [9.658, 9.838, 5.22], [4.358, 3.107, 6.2], [4.987, 6.878, 5.188], [2.139, 1.494, 8.298], [10.328, 5.922, 13.695], [1.559, 10.446, 6.228], [2.761, 5.529, 18.14], [0.732, 6.16, 5.96], [6.57, 6.749, 5.679], [5.355, 8.246, 8.775], [3.713, 6.039, 5.851], [9.44, 8.628, 7.515], [3.912, 6.239, 7.455], [5.229, 0.786, 8.99], [4.619, 9.695, 8.921], [3.51, 9.53, 10.106], [8.556, 4.02, 8.276], [9.779, 0.637, 7.464], [6.082, 2.967, 10.097], [8.566, 3.13, 9.606], [2.232, 6.563, 5.458], [1.017, 3.04, 10.62], [5.391, 5.772, 9.688], [7.498, 7.973, 11.425], [7.498, 4.766, 11.398], [8.892, 8.49, 10.814], [7.074, 5.351, 5.028], [8.817, 5.601, 8.599], [2.462, 4.621, 12.191], [9.993, 3.36, 5.791], [0.793, 5.486, 10.038], [10.375, 4.829, 12.448], [3.708, 4.437, 5.503], [0.793, 9.594, 9.054], [3.584, 1.677, 6.111], [9.083, 0.127, 18.166], [7.146, 3.866, 5.697], [3.556, 2.6, 10.083], [1.646, 0.704, 10.779], [8.782, 9.858, 9.856], [1.908, 9.667, 10.244], [5.812, 2.971, 5.466], [6.674, 10.408, 15.941], [0.656, 6.582, 23.919], [7.659, 6.581, 23.912], [4.159, 10.463, 22.441], [5.908, 2.627, 23.542], [7.658, 10.465, 22.443], [5.908, 4.098, 22.149], [9.411, 6.626, 21.956], [9.408, 2.627, 23.548], [4.495, 2.831, 19.127], [5.762, 6.489, 19.853], [6.234, 8.246, 18.852], [5.005, 1.045, 16.542], [5.91, 6.625, 21.956], [9.409, 4.098, 22.158], [4.188, 4.316, 17.563], [5.952, 2.856, 16.868], [4.141, 5.355, 20.375], [0.241, 9.201, 18.545], [7.659, 5.212, 22.439], [7.654, 3.775, 23.969], [0.68, 5.306, 20.305], [0.659, 5.214, 22.444], [9.362, 6.633, 16.242], [0.479, 0.102, 20.15], [5.94, 5.246, 18.209], [7.501, 9.376, 17.76], [4.328, 9.294, 18.738], [0.592, 7.739, 19.929], [7.598, 0.313, 20.375], [2.405, 1.378, 21.959], [2.407, 9.351, 22.158], [7.537, 3.992, 17.63], [4.423, 8.767, 16.804], [6.043, 7.052, 14.06], [0.656, 10.465, 22.444], [5.91, 1.375, 21.959], [9.305, 1.377, 19.761], [2.405, 6.629, 21.961], [5.972, 0.308, 18.284], [4.158, 5.213, 22.44], [1.136, 2.492, 14.184], [4.16, 6.58, 23.914], [9.07, 5.446, 17.891], [9.408, 9.349, 22.153], [4.159, 3.772, 23.967], [4.498, 5.27, 15.677], [5.909, 9.347, 22.152], [5.959, 1.574, 19.877], [4.09, 7.791, 20.053], [7.654, 5.7, 20.324], [0.658, 1.332, 23.919], [1.115, 9.683, 13.802], [9.531, 6.395, 19.794], [2.408, 2.627, 23.544], [0.241, 2.471, 18.839], [7.657, 9.023, 23.969], [0.655, 9.025, 23.97], [3.09, 3.006, 16.359], [4.277, 0.268, 20.309], [2.386, 6.66, 19.768], [2.407, 7.877, 23.546], [4.159, 9.022, 23.968], [0.659, 3.775, 23.972], [0.338, 7.826, 16.73], [7.659, 1.332, 23.918], [7.665, 2.721, 19.259], [4.158, 1.33, 23.913], [2.408, 4.099, 22.155], [9.408, 1.378, 21.962], [5.909, 7.875, 23.542], [9.407, 7.876, 23.542], [2.421, 1.794, 19.594], [2.321, 8.622, 18.422], [9.017, 6.842, 14.058], [3.442, 0.527, 17.742], [5.654, 10.147, 13.138], [0.456, 2.283, 16.515], [0.075, 5.266, 15.155], [7.466, 2.692, 14.438], [2.383, 9.08, 16.06], [0.938, 0.0, 16.967], [10.451, 1.222, 12.751], [7.991, 8.174, 16.172], [6.048, 6.232, 11.751], [8.732, 0.561, 14.097], [5.623, 4.622, 13.495], [3.758, 0.131, 14.99], [7.462, 9.173, 14.169], [8.729, 2.929, 16.373], [8.954, 8.099, 18.69], [0.969, 7.049, 13.31], [3.23, 3.446, 14.039], [7.219, 5.125, 15.648]]}, "structure_after_r2SCAN": {"cell_angstrom": [10.5, 10.5, 29.0], "elements": "Si Si Si Si O Si O O O O O O O O Si O Si O O O O Si Si O Si O Si Si O Si O Si O O Si O O Si Si O Si O O O Si O Si O O O O O O O O Si O O O Si O O O O O O Si O O O Si O O O O Hf Hf Hf O O Hf O Hf O Hf O O Hf O O Hf Hf O O Hf Hf O O Hf Hf O O O O Hf O O Hf O Hf O O Hf O O O O O O O Hf O O O O Hf Hf O O O O O Hf Hf O O O O O O O O Hf Hf La O O O O La O La Th O La O Th O O O Th O O O Th O", "tags": "1011010101001010100110011001000000101001000111001101111100101101010111101222222221111221111221211111112211122121212122121112112122111222121222221111111111111111111111", "positions_angstrom": [[5.441, 5.482, 14.723], [0.029, 0.477, 6.019], [4.218, 0.491, 13.428], [2.03, 2.009, 9.857], [0.359, 4.674, 5.38], [0.977, 4.55, 11.221], [9.82, 3.483, 7.402], [7.889, 2.123, 11.95], [0.684, 6.24, 7.59], [4.886, 1.774, 14.285], [0.181, 1.954, 5.368], [3.672, 9.9, 7.671], [9.686, 7.491, 9.922], [10.15, 7.222, 5.391], [4.826, 2.412, 9.143], [7.643, 7.976, 5.469], [10.267, 6.27, 8.967], [6.54, 6.491, 7.267], [8.519, 3.264, 5.099], [3.146, 1.356, 12.607], [9.503, 9.024, 12.075], [5.299, 6.483, 8.279], [2.772, 0.63, 7.07], [1.488, 8.607, 11.414], [7.461, 3.151, 10.799], [7.267, 3.893, 7.321], [9.726, 9.904, 8.54], [0.481, 8.524, 12.673], [4.418, 3.445, 7.77], [9.18, 8.419, 5.896], [9.658, 9.838, 5.22], [4.358, 3.107, 6.2], [4.987, 6.878, 5.188], [2.139, 1.494, 8.298], [9.837, 5.822, 13.363], [1.559, 10.446, 6.228], [2.207, 5.154, 17.763], [0.732, 6.16, 5.96], [6.57, 6.749, 5.679], [5.313, 8.24, 8.77], [3.713, 6.039, 5.851], [9.44, 8.628, 7.515], [3.912, 6.239, 7.455], [5.183, 0.765, 9.023], [4.575, 9.68, 8.949], [3.431, 9.514, 10.11], [8.556, 4.02, 8.276], [9.779, 0.637, 7.464], [6.033, 2.961, 10.039], [8.542, 3.098, 9.582], [2.232, 6.563, 5.458], [0.933, 3.055, 10.469], [5.399, 5.745, 9.666], [7.294, 8.044, 11.237], [7.467, 4.629, 11.438], [8.716, 8.513, 10.705], [7.074, 5.351, 5.028], [8.817, 5.601, 8.599], [2.271, 4.602, 12.154], [9.993, 3.36, 5.791], [0.816, 5.569, 9.983], [10.136, 4.734, 12.161], [3.708, 4.437, 5.503], [0.765, 9.527, 9.032], [3.584, 1.677, 6.111], [8.65, -0.177, 17.758], [7.146, 3.866, 5.697], [3.51, 2.582, 10.091], [1.496, 0.697, 10.695], [8.701, 9.902, 9.782], [1.836, 9.653, 10.254], [5.812, 2.971, 5.466], [6.279, 10.284, 15.648], [0.146, 6.124, 23.542], [7.15, 6.124, 23.535], [3.65, 10.005, 22.064], [5.399, 2.169, 23.165], [7.149, 10.007, 22.066], [5.399, 3.64, 21.772], [8.901, 6.168, 21.579], [8.898, 2.169, 23.172], [4.017, 2.345, 18.732], [5.276, 6.139, 19.533], [5.784, 7.882, 18.581], [4.524, 0.921, 16.298], [5.4, 6.168, 21.579], [8.9, 3.64, 21.781], [3.74, 3.995, 17.396], [5.612, 2.664, 16.618], [3.662, 4.903, 19.941], [-0.235, 8.775, 18.204], [7.15, 4.755, 22.062], [7.145, 3.317, 23.592], [0.168, 4.906, 19.938], [0.149, 4.757, 22.068], [8.787, 6.324, 15.949], [-0.032, -0.311, 19.826], [5.454, 4.968, 17.894], [7.043, 9.085, 17.532], [3.894, 8.842, 18.395], [0.11, 7.35, 19.617], [7.109, -0.172, 19.953], [1.896, 0.92, 21.582], [1.898, 8.893, 21.781], [7.094, 3.74, 17.567], [3.961, 8.146, 16.525], [5.551, 6.939, 13.954], [0.147, 10.007, 22.068], [5.401, 0.917, 21.582], [8.827, 0.989, 19.43], [1.895, 6.171, 21.584], [5.47, -0.059, 17.937], [3.649, 4.756, 22.063], [0.761, 2.369, 14.021], [3.651, 6.122, 23.538], [8.639, 5.176, 17.606], [8.898, 8.891, 21.776], [3.65, 3.314, 23.59], [4.07, 4.982, 15.465], [5.4, 8.889, 21.775], [5.467, 1.145, 19.55], [3.602, 7.368, 19.743], [7.163, 5.203, 19.916], [0.148, 0.874, 23.543], [0.814, 9.605, 13.782], [9.051, 6.035, 19.474], [1.899, 2.169, 23.168], [-0.272, 2.051, 18.485], [7.148, 8.566, 23.592], [0.146, 8.567, 23.593], [2.909, 2.544, 16.144], [3.787, -0.176, 19.948], [1.883, 6.27, 19.398], [1.898, 7.419, 23.169], [3.65, 8.564, 23.592], [0.149, 3.317, 23.595], [-0.197, 7.524, 16.433], [7.149, 0.874, 23.542], [7.174, 2.328, 19.055], [3.648, 0.872, 23.537], [1.899, 3.642, 21.779], [8.898, 0.92, 21.585], [5.399, 7.418, 23.165], [8.898, 7.418, 23.165], [1.877, 1.21, 19.114], [1.851, 8.208, 18.142], [8.428, 6.628, 13.53], [3.018, 0.004, 17.337], [5.405, 10.084, 12.832], [-0.334, 1.607, 16.113], [-0.525, 5.122, 14.808], [7.04, 2.65, 14.298], [2.019, 8.745, 15.798], [0.57, -0.373, 16.812], [10.124, 1.22, 12.498], [7.563, 8.002, 15.87], [6.052, 6.166, 11.778], [8.6, 0.603, 14.135], [5.402, 4.484, 13.369], [3.516, -0.206, 14.733], [7.154, 9.195, 13.997], [8.241, 2.789, 16.211], [8.435, 7.786, 18.435], [0.498, 6.996, 13.18], [2.883, 3.234, 13.914], [6.826, 5.093, 15.527]]}, "run_times": ["melt and quench of 2 cells with the learned potential PET-MAD, 64 runs (166 atoms): 2,621 to 6,286 s each on 4 vCPUs (AMD EPYC, Intel Xeon).", "r²SCAN relaxation, 128 runs (166 atoms): 142 to 2,035 s each on 16 vCPUs (AMD EPYC, Intel Xeon).", "HSE06 single point, 4 runs (166 atoms): 445 to 639 s each on 16 vCPUs (AMD EPYC)."]}